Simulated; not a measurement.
{"formula": "Cd4Be3Si3O12S", "space_group": "P-43n", "property": "lattice thermal conductivity", "of": {"temperature_K": 300}, "method": {"name": "the phonons' Boltzmann equation with three-phonon, four-phonon and isotope scattering, and wave-like tunnelling between branches, on forces from r²SCAN", "program": "The DFT code, phono3py 4.13 and FourPhonon 1.3, with our own scripts for the force constants", "known_error": "In our test of r²SCAN near 300 K on 44 crystals that are bonded in three dimensions, it lay typically 13% above single crystals' measured values and 50% above polycrystals', and one in ten was off by a factor of 2."}, "notes": ["The crystal is taken as perfectly ordered, and any mixing of its elements on one kind of site, as in a solid solution, would usually lower the conductivity, and greatly if their masses differ widely.", "The conductivity is a mean over directions, for the perfect lattice as it is at 0 K, whether or not that survives to this temperature.", "The force constants were fitted to the forces in 32 randomly displaced supercells, with Born charges found by perturbation theory with r²SCAN.", "The strongest bonds set the cubic forces' share, which says little of a loosely held atom.", "The carriers' medians are weighted by the heat that each mode carries, and that of the free path needn't be the product of the other two. These medians follow whichever modes still carry the heat, so more scattering can raise them.", "Branches are counted from the lowest at each wavevector.", "The phonons' mesh has 125 wavevectors, and a listed mode's share of the heat is that of all its equivalent wavevectors together. The modes nearest Γ also stand for the longer waves that the mesh misses, so their shares, and those of the lowest frequencies, depend on the mesh.", "Tunnelling between branches is in the conductivity, and is left out of the shares of the heat and of the medians.", "Wavevectors q are in the reciprocal axes of the conventional cell.", "The remaining notes are on the crystal's structure and ground state.", "The gap in r²SCAN is typically 20 to 30% too narrow, by our tests."], "values": {"conductivity_W_per_m_K": 7.0, "isotopically_pure_conductivity_W_per_m_K": 7.1, "conductivity_in_100_nm_grains_W_per_m_K": 3.2, "frequency_below_which_heat_is_carried_in_100_nm_grains_cm-1": {"50%": 57, "90%": 297}, "percent_of_heat_by_the_lowest_three_branches_in_100_nm_grains": 53, "lattice_thermal_diffusivity_mm2_per_s": 3.3, "isochoric_heat_capacity_MJ_per_m3_K": 2.09, "heat_carriers": {"median_free_path_nm": 160, "median_speed_km_per_s": 2.6, "median_lifetime_ps": 37, "percent_of_heat_capacity_that_carries_half_the_heat": 0.37}, "frequency_below_which_heat_is_carried_cm-1": {"50%": 41, "90%": 131}, "percent_of_heat_by_frequency_cm-1": {"0 to 50": 67, "50 to 75": 17, "75 to 100": 4, "100 to 125": 1, "125 to 150": 3, "150 to 175": 2, "175 to 200": 1, "200 to 225": 0, "225 to 250": 0, "over 250": 5}, "percent_of_heat_by_branch": {"1": 37, "2": 27, "3": 12, "4": 0, "5": 8, "6": 1, "7 to 138": 15}, "modes_that_carry_the_most_heat": [{"branch": 1, "at": "q = (1/5, 1/5, 0)", "equivalent_wavevectors": 12, "frequency_cm-1": 32, "speed_km_per_s": 2.6, "lifetime_ps": 130, "percent_of_heat": 15.0}, {"branch": 3, "at": "q = (1/5, 0, 0)", "equivalent_wavevectors": 6, "frequency_cm-1": 49, "speed_km_per_s": 5.8, "lifetime_ps": 37, "percent_of_heat": 11.5}, {"branch": 2, "at": "q = (1/5, 0, 0)", "equivalent_wavevectors": 6, "frequency_cm-1": 26, "speed_km_per_s": 3.1, "lifetime_ps": 110, "percent_of_heat": 10.1}, {"branch": 1, "at": "q = (1/5, 0, 0)", "equivalent_wavevectors": 6, "frequency_cm-1": 26, "speed_km_per_s": 3.1, "lifetime_ps": 110, "percent_of_heat": 10.1}, {"branch": 2, "at": "q = (1/5, 1/5, 0)", "equivalent_wavevectors": 12, "frequency_cm-1": 36, "speed_km_per_s": 2.8, "lifetime_ps": 59, "percent_of_heat": 7.5}, {"branch": 5, "at": "q = (1/5, 1/5, 0)", "equivalent_wavevectors": 12, "frequency_cm-1": 68, "speed_km_per_s": 4.9, "lifetime_ps": 18, "percent_of_heat": 6.7}, {"branch": 1, "at": "q = (1/5, 1/5, 1/5)", "equivalent_wavevectors": 8, "frequency_cm-1": 40, "speed_km_per_s": 2.5, "lifetime_ps": 60, "percent_of_heat": 3.6}, {"branch": 2, "at": "q = (1/5, 1/5, 1/5)", "equivalent_wavevectors": 8, "frequency_cm-1": 40, "speed_km_per_s": 2.5, "lifetime_ps": 60, "percent_of_heat": 3.6}], "heat_capacity_weighted_anharmonic_linewidth_percent_of_frequency": 1.3, "cubic_forces_at_classical_thermal_displacements_percent_of_harmonic": 14, "four_phonon_percent_of_heat_carrying_phonons_scattering": 8, "tunnelling_percent_of_conductivity": 7}, "structure": {"cell": {"a": 8.466}, "sites": [["Cd", "8e", 0.171, 0.171, 0.171], ["Be", "6c", 0.25, 0.5, 0], ["Si", "6d", 0.25, 0, 0.5], ["O", "24i", 0.0713, 0.356, 0.6441], ["S", "2a", 0, 0, 0]], "relaxed_in": "r²SCAN", "starting_structure": "a calculated one from the Materials Project"}, "ground_state": {"method": "r²SCAN", "program": "dft", "energy_above_hull_meV_per_atom": 0, "magnetic_order": "none"}, "notes_on_the_results": {"notes": ["The conductivity would be 9% higher without four-phonon scattering, and unchanged in the relaxation-time approximation.", "Our own correction for the longest sound waves, which phono3py's mesh samples poorly, gives 23% of the conductivity.", "The grains' walls are taken to scatter every phonon. The conductivity in grains includes 0.48 W/(m K) of tunnelling, which was calculated again with the walls' scattering added to the modes' widths.", "Tunnelling isn't calculated again for the mean values without four-phonon scattering and with one isotope of each element, but is held at 0.49 W/(m K).", "By the fitted force constants, the lowest optical mode at Γ is 67 cm⁻¹, with 82% of its kinetic energy on Cd; and the lowest mode of the waves that double the cell, at X, is 55 cm⁻¹, moving the atoms mostly across the wavevector, with 73% of its kinetic energy on Cd and 14% on O. A mode can be low because its atoms are heavy, so these shares needn't show which atom is held most loosely.", "A separate calculation of its harmonic spectrum, by frozen waves, found no imaginary mode at its own wavevectors."]}, "run_times": {"this_property": ["Drawing of randomly displaced supercells: 6 s on 4 vCPUs (AMD EPYC).", "r²SCAN single point, 36 runs: from 9 s (138 atoms, 1 k-point) to 57 s (230 atoms, 4 k-points) on 16 vCPUs, summing to 13 min.", "r²SCAN DFPT permittivity and Born charges with their ground state (46 atoms, 3×3×3 k-mesh, further k-points of its own for the field's response): 28 s on 16 vCPUs (AMD EPYC).", "phono3py and FourPhonon, phonon Boltzmann transport with three-phonon scattering and randomly sampled four-phonon processes, after a fit of force constants to given forces (46 atoms, 125 three-phonon q-points): 3.7 min on 16 vCPUs (AMD EPYC).", "Together these used 4.5 vCPU-hours."]}}